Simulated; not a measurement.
{"formula": "W10O29", "space_group": "P2/m", "property": "magnetic moments under pressure", "method": {"name": "r²SCAN+U (U = 3 eV on W), from cells of slightly less and more volume with the shape and atoms relaxed, at 0 K", "program": "dft", "known_error": "In our tests of r²SCAN on three strongly magnetic metals, the net moment's fall with pressure was within 12% of the measured one in two of them, but three times too small in YFe₂, and in 29 crystals whose d ln m/d ln V was 1 or more, another meta-GGA found no magnetic order in half, and typically differed by a factor of two in the rest."}, "notes": ["The values leave out spin–orbit coupling.", "The remaining notes are on the crystal's structure and ground state.", "r²SCAN+U can choose the wrong magnetic order, or give one to a crystal that really has none."], "caution": "Some of these results are doubtful; see the notes after them.", "values": {"log_moment_slope_with_log_volume": null, "hydrostatic_bulk_modulus_GPa": 168}, "structure": {"cell": {"a": 12.139, "b": 3.775, "c": 23.65, "beta": 94.77}, "sites": [["W", "2m", 0.0115, 0, 0.8232], ["W", "2m", 0.1155, 0, 0.3299], ["W", "2m", 0.1424, 0, 0.9731], ["W", "2m", 0.176, 0, 0.619], ["W", "2m", 0.2358, 0, 0.4861], ["W", "2m", 0.276, 0, 0.1225], ["W", "2m", 0.3037, 0, 0.7732], ["W", "2m", 0.4028, 0, 0.2755], ["W", "2m", 0.4325, 0, 0.9255], ["W", "2m", 0.4747, 0, 0.5682], ["O", "1a", 0, 0, 0], ["O", "1d", 0.5, 0, 0], ["O", "2m", 0.0371, 0, 0.6381], ["O", "2m", 0.0507, 0, 0.2591], ["O", "2m", 0.081, 0, 0.8954], ["O", "2m", 0.1254, 0, 0.5322], ["O", "2m", 0.1263, 0, 0.1537], ["O", "2m", 0.1629, 0, 0.7907], ["O", "2m", 0.1719, 0, 0.4158], ["O", "2m", 0.2098, 0, 0.0505], ["O", "2m", 0.252, 0, 0.687], ["O", "2m", 0.2562, 0, 0.3124], ["O", "2m", 0.2908, 0, 0.9483], ["O", "2m", 0.3197, 0, 0.5735], ["O", "2m", 0.3346, 0, 0.2061], ["O", "2m", 0.3689, 0, 0.8446], ["O", "2m", 0.4012, 0, 0.4795], ["O", "2m", 0.4178, 0, 0.1028], ["O", "2m", 0.4576, 0, 0.7429], ["O", "2m", 0.4657, 0, 0.3618], ["O", "2n", 0.0209, 0.5, 0.8172], ["O", "2n", 0.1077, 0.5, 0.3385], ["O", "2n", 0.1445, 0.5, 0.9729], ["O", "2n", 0.1822, 0.5, 0.6108], ["O", "2n", 0.2517, 0.5, 0.488], ["O", "2n", 0.2699, 0.5, 0.129], ["O", "2n", 0.3122, 0.5, 0.7651], ["O", "2n", 0.3964, 0.5, 0.2854], ["O", "2n", 0.4374, 0.5, 0.9221], ["O", "2n", 0.4725, 0.5, 0.5625]], "relaxed_in": "r²SCAN+U (U = 3 eV on W)", "starting_structure": "a measured one from the Crystallography Open Database"}, "ground_state": {"method": "r²SCAN+U", "program": "dft", "energy_above_hull_meV_per_atom": 8, "magnetic_order": "ferromagnetic", "kind_of_order_is_decided_in_this_method": false}, "notes_on_the_results": {"notes": ["With 2% less and more volume (steps of 0.02 in ln V), and the shape and atoms relaxed, in the same magnetic order, the pressure changes by +3.52 and −3.21 GPa, which is a bulk modulus of 168 GPa. Each 1% of volume changes a by 0.54%, b by 0.17% and c by 0.30%, and the angles too.", "The moments are too weak for a slope, at 0.017 μB per atom. From the squeezed cell to the stretched one, the integral of the spin density's size is 0.027, 0.017 and 0.008 μB per atom.", "Its elastic constants didn't settle whether the structure is mechanically stable, and these results are for it with its symmetry kept.", "The remaining notes are on the crystal's structure and ground state.", "The magnetic order is undecided, since the lowest states are too close to rank with confidence.", "The ground state's Fermi level lies about 0.6 eV above a gap of about 1.4 eV, with 4 electrons between them for every 78 atoms.", "The crystal comes out as a metal with its U, which suits insulators: a U favours moments, and an order of charges or orbitals that would open a gap can be missed."]}, "run_times": {"this_property": ["r²SCAN+U relaxation in a fixed cell, 10 runs (78 atoms, 108 k-points, spin-polarised): from 14 min (6 steps) to 55 min (10 steps) on 16 vCPUs (AMD EPYC), summing to 4.7 h."]}}